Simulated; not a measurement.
{"formula": "Sr6AsN2I3", "space_group": "C2/m", "property": "effective masses", "method": {"name": "r²SCAN+rVV10 without spin–orbit coupling or phonons, as the bare bands' conductivity masses, averaged over each edge's carriers at 300 K", "program": "The DFT code and BoltzTraP2 26.3.1", "known_error": "We have no test on bands as narrow as its holes', whose masses depend strongly on the functional, and whose real carriers often hop as small polarons, while in our tests the electrons' masses of 12 semiconductors were 8% off HSE06's."}, "notes": ["A carrier's mass is the harmonic mean over directions.", "The distance to the next band is the least at one k-point, among the states within 0.1 eV of the edge.", "Spin–orbit coupling on its heavy atoms can change the masses markedly.", "Coordinates of k are in the reciprocal axes of the conventional cell.", "The remaining notes are on the crystal's structure and ground state.", "The gap in r²SCAN+rVV10 is typically 20 to 30% too narrow, by our tests."], "values": {"electron_mass_mₑ": 0.56, "electron_masses_by_direction_mₑ": {"at 13° from [10−1]": 0.51, "at 6° from [101]": 0.57, "along b": 0.62}, "electron_density_of_states_mass_mₑ": 1.3, "effective_density_of_conduction_states_at_300_K_per_cm3": 3.9e+19, "conduction_bottom_at": "zone-boundary point k = (0.5, 0.5, −0.5)", "distance_to_the_next_conduction_band_eV": 0.3, "hole_mass_mₑ": 6.4, "hole_masses_by_direction_mₑ": {"at 7° from a": 4.5, "along b": 4.8, "at 7° from the normal to the ab plane": 27}, "hole_density_of_states_mass_mₑ": 8.4, "effective_density_of_valence_states_at_300_K_per_cm3": 6.1e+20, "valence_top_at": "zone-boundary point k = (0, 1, 0)", "distance_to_the_next_valence_band_eV": 0.0}, "structure": {"cell": {"a": 7.232, "b": 12.523, "c": 8.145, "beta": 107.28}, "sites": [["Sr", "4i", 0.3093, 0, 0.823], ["Sr", "8j", 0.244, 0.1845, 0.179], ["As", "2a", 0, 0, 0], ["N", "4g", 0, 0.3331, 0], ["I", "2d", 0, 0.5, 0.5], ["I", "4h", 0, 0.1604, 0.5]], "relaxed_in": "r²SCAN+rVV10", "starting_structure": "a calculated one from the Alexandria database"}, "ground_state": {"method": "r²SCAN+rVV10", "program": "dft", "energy_above_hull_meV_per_atom": 29, "magnetic_order": "none"}, "notes_on_the_results": {"notes": ["The conduction band comes within 0.02 eV of its bottom at the zone-boundary point k = (0, 1, 0) too."]}, "run_times": {"this_property": ["r²SCAN+rVV10 single point with band energies, 5 runs (12 atoms, 24 k-points): from 9 s (bands at 55 k-points) to 28 s (bands at 257 k-points) on 16 vCPUs, summing to 97 s.", "BoltzTraP2, band interpolation and Boltzmann transport (12 atoms, 8 bands, 557 irreducible k-points): 6 s on 4 vCPUs (AMD EPYC).", "Together these used 26 vCPU-minutes."]}}